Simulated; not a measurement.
{"formula": "La4SbS3", "space_group": "Pmmm", "property": "orbital make-up of the electronic states", "method": {"name": "r²SCAN+rVV10, with Löwdin's projections of the states", "program": "our DFT code", "known_error": "In our tests on 61 crystals, our DFT code and VASP agreed within 0.05 eV on a centre and 1 point on a share nine times in ten, but another choice of orbitals often changes a share by 10 to 60% of itself, and typically moves a centre by 0.1 eV, or by 0.3 for an early metal's d and 0.7 for a metal's p."}, "notes": ["Our DFT code projects the states on free atoms' orbitals, made orthogonal by Löwdin's method, and our own script averages over energy, so counts and shares are approximate.", "A shell's centre is the mean energy of the middle 80% of its filled states, over all its element's atoms, and its marks are the means around their 10% and 90% points. Its count includes its share of the bonds, so a formally empty shell has one too.", "Energies are from the Fermi level, and states are counted down to −12 eV, or −17 for La 5d, Sb 5s, Sb 5p and S 3p. A shell may have gaps between its marks, so its centre is a mean and needn't be a level. Weight in a distant band can pull a mark far out, and the centre too.", "Densities of states are of both spins, and are converged to about 5%, except beside narrow peaks and in dips. Those at the Fermi level are averaged over about 0.1 eV, so beside a steep edge they take in its tail.", "The rest of the states lies in shells that aren't named, such as most elements' outer s, or in no orbital, as between the atoms. Most metals' empty p shells aren't projected on, so their neighbours' counts and shares take in part of that weight.", "The d shell of La is wide enough to take in part of the neighbours' states, so its weight in the filled states and at the Fermi level can be too high.", "The f shell of La is empty in the free atom, so its count is mixed in from other states, and its weight in the filled states and at the Fermi level depends much on the projection.", "These states are calculated without spin–orbit coupling, which would split Sb 5p."], "values": {"filled_shells": {"La 5d": {"electrons_per_atom": 2.1, "centre_eV": null, "lower_mark_eV": null, "upper_mark_eV": -0.3}, "La 4f": {"electrons_per_atom": 0.2, "centre_eV": -2.26, "lower_mark_eV": -4.8, "upper_mark_eV": -0.1}, "Sb 5s": {"electrons_per_atom": 1.4, "centre_eV": -9.34, "lower_mark_eV": -9.7, "upper_mark_eV": -8.6}, "Sb 5p": {"electrons_per_atom": 3.6, "centre_eV": -2.52, "lower_mark_eV": -3.5, "upper_mark_eV": -1.7}, "S 3p": {"electrons_per_atom": 4.5, "centre_eV": -4.53, "lower_mark_eV": -5.2, "upper_mark_eV": -3.9}}, "states_at_the_fermi_level_per_eV_per_atom": 0.52, "mean_states_per_eV_per_atom_in_ranges_from_the_fermi_level": {"−1.5 to 0 eV": 0.25, "−0.3 to 0 eV": 0.42, "0 to 0.3 eV": 0.59, "0 to 1.5 eV": 1.09}, "shares_at_the_fermi_level_percent": {"La 5d": 71, "La 4f": 17, "S 3p": 4, "Sb 5p": 3, "the rest": 6}, "states_at_the_fermi_level_per_eV_per_atom_of_its_element": {"La 5d": 0.74, "La 4f": 0.17, "Sb 5s": 0.003, "Sb 5p": 0.12, "S 3p": 0.057}}, "structure": {"cell": {"a": 4.263, "b": 6.077, "c": 8.56}, "sites": [["La", "1a", 0, 0, 0], ["La", "1c", 0, 0, 0.5], ["La", "2t", 0.5, 0.5, 0.2694], ["Sb", "1e", 0, 0.5, 0], ["S", "1g", 0, 0.5, 0.5], ["S", "2s", 0.5, 0, 0.2532]], "relaxed_in": "r²SCAN+rVV10", "starting_structure": "a calculated one from the Alexandria database"}, "ground_state": {"method": "r²SCAN+rVV10", "program": "our DFT code", "energy_above_hull_meV_per_atom": 62, "magnetic_order": "none"}, "notes_on_the_results": {"notes": ["Part of La 5d lies far down, among the s bands, which pull its lower mark down to −8.9 eV, and can pull its centre too, which comes out at −3.23 eV, so neither is given as a value.", "Within 1.5 eV of the Fermi level the density of states, per eV and atom and averaged over about 0.1 eV, is highest (4.45) at the upper end of that range. Within 1.5 eV of the Fermi level it is lowest (0.050) at −1.45 eV."]}, "run_times": {"this_property": ["Our DFT code, r²SCAN+rVV10 single point with density of states (8 atoms, 192 k-points, 1,408-point k-mesh for the density of states): 26 s on 16 vCPUs (AMD EPYC)."]}}